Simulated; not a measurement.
{"formula": "Tl2HgGeCl6", "space_group": "P-1", "property": "Bader charges", "method": {"name": "r²SCAN+rVV10, with Bader's analysis of the density", "program": "our DFT code", "known_error": "In our tests on over 100 crystals, our DFT code's and VASP's mean charges of an element differed by 0.01 e in the median, and by about 0.3 e at most, in perchlorates, where our DFT code's match a calculation with all the electrons."}, "notes": ["A Bader charge is not an oxidation state: in a salt it's usually smaller, and in an alloy it also counts how the atoms share the space.", "Our own script averages the atoms' charges, and gives any maximum of the density on a bond between two like atoms of a non-metal or metalloid to those atoms.", "The values leave out spin–orbit coupling.", "The remaining notes are on the crystal's structure and ground state.", "Without spin–orbit coupling, the gap in r²SCAN+rVV10 of a halide of Tl or Pb is typically about 10% too narrow."], "structure": {"cell": {"a": 7.163, "b": 7.179, "c": 7.309, "alpha": 118.77, "beta": 119.34, "gamma": 90.24}, "sites": [["Tl", "2i", 0.2592, 0.7377, 0.4994], ["Hg", "1a", 0, 0, 0], ["Ge", "1e", 0.5, 0.5, 0], ["Cl", "2i", 0.1887, 0.6854, 0.9984], ["Cl", "2i", 0.274, 0.2747, 0.5083], ["Cl", "2i", 0.299, 0.1747, 0.9705]], "relaxed_in": "r²SCAN+rVV10", "starting_structure": "a calculated one from the Alexandria database"}, "values": {"mean_charges_e": {"Tl": 0.79, "Hg": 0.94, "Ge": 1.21, "Cl": -0.62}, "mean_basin_volumes_Å3": {"Tl": 32.4, "Hg": 19.3, "Ge": 15.2, "Cl": 28.9}}, "ground_state": {"method": "r²SCAN+rVV10", "program": "our DFT code", "energy_above_hull_meV_per_atom": 64, "magnetic_order": "none"}, "notes_on_the_results": {"notes": ["The remaining notes are on the crystal's structure and ground state.", "The crystal's relaxation began in space group P1 with 10 atoms in the primitive cell, and ended within 0.03 Å of the higher symmetry of space group P-1."]}, "run_times": {"this_property": ["Our DFT code, r²SCAN+rVV10 single point with Bader charges (10 atoms, 150 k-points): 19 s on 16 vCPUs (Intel Xeon)."]}}